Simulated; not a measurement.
{"material": "monolayer phosphorene on Ga(010)", "family": "contacts to monolayer semiconductors", "design": {"channel": "phosphorene", "contact": "Ga", "face": null}, "system": "monolayer phosphorene on Ga(010)", "channel": "phosphorene", "contact": "Ga", "contact_structure": "α-gallium", "contact_face": "(010)", "method": "One unstrained sheet on a slab of the contact, relaxed in r²SCAN+rVV10 by our DFT code, with 0.1 eV of Gaussian smearing, from a structure that the learned potential PET-MAD had chosen and relaxed. The free sheet's HSE06 band edges, with spin–orbit shifts from r²SCAN in VASP, are placed by the electrostatic potential at the sheet's innermost atoms. The values are the cells' weighted mean.", "check_against_measurements": {"summary": "Against published spectra of 18 monolayers on clean conductors (such as those of Bruix et al.), hole barriers were 0.20 eV off (root mean square, and 0.64 at worst), and the change from one channel to another 0.13 eV off, while three monolayer transistors' electron barriers (Xing et al. and Liu et al.) were 0.16 to 0.63 eV under the calculated ones. The change from one contact to another is much less sure: in those spectra it was 0.23 eV off, no better than predicting no change (0.20), and in devices, mostly of thicker flakes that were calculated as one sheet, it was 0.34 eV off against 0.42, a gain that rests on one laboratory's series, with only 5 of 14 large calculated changes measured at half their size or more. One more measured contact gave no result, as its relaxation didn't settle. A later comparison, with one spectrum each of MoSSe, WSSe, PtTe₂, phosphorene, arsenene and PbI₂ (such as that of Sakano et al.), was worse: their hole barriers were 0.38 eV off (0.73 for phosphorene), and a change of channel 0.41 eV, against 0.73 for predicting none. Beyond those, only the dichalcogenides of Mo and W, PtSe₂, InSe and GaSe were compared. The other properties, the metallic compounds and most of the other contacts weren't.", "properties": {"electron barrier": {"bar": "missed, with an error of 0.23 eV in a change of contact in spectra, against 0.20 for predicting no change, though it met the bar in devices and, over all the spectra, for a change of channel", "least_change_taken_as_resolved": "0.45 eV"}, "hole barrier": {"bar": "missed, with an error of 0.23 eV in a change of contact in spectra, against 0.20 for predicting no change, though it met the bar in devices and, over all the spectra, for a change of channel", "least_change_taken_as_resolved": "0.45 eV"}}, "failed": {"a barrier's change between two contacts, against spectra": "an error in a change of 0.23 eV, against a bar of 0.40 and 0.20 for predicting no change, though it beat that against devices"}}, "limits": "This is an ideal, clean and static contact to an undoped sheet, unlike a metal that is evaporated straight onto one. The free sheet's edges are moved rigidly, which leaves out the contact's screening of the gap and the mixing of their states. Barriers read from transistors can be far lower. Only pure Fe, Co and Ni have spin, and no charge density wave is looked for. The sheet can shift one thin slab's work function by up to about 0.3 eV.", "caution": "Some of these results are doubtful; see the notes after them.", "definitions": "The electron barrier is the sheet's conduction edge less the Fermi level, and the hole barrier the Fermi level less its valence edge. The spacing is between the two facing planes of atoms. The work of separation parts the two without letting either relax.", "free_sheet": {"structure": "black phosphorus", "lattice_A": [3.287, 4.587], "ionisation_energy_eV": 5.432, "electron_affinity_eV": 3.915}, "values": {"electron_barrier_eV": 0.692, "hole_barrier_eV": 0.825, "work_function_of_slab_underside_eV": 4.878, "vacuum_level_change_on_adding_sheet_eV": -0.039, "rigid_work_of_separation_J_per_m2": 1.214, "spacing_between_outer_planes_A": 2.409}, "cells": [{"contact_thickness": "6 planes", "contact_strains": [0.0184, -0.0141], "area_A2": 60.3, "weight": 0.5, "values": {"electron_barrier_eV": 0.615, "hole_barrier_eV": 0.902, "work_function_of_slab_underside_eV": 4.836, "vacuum_level_change_on_adding_sheet_eV": -0.074, "rigid_work_of_separation_J_per_m2": 1.089, "spacing_between_outer_planes_A": 2.431}, "largest_force_eV_per_A": 0.025, "structure_from_learned_potential": {"cell_A": [[0.0, 4.587, 0.0], [-13.147, 0.0, 0.0], [0.0, 0.0, 28.034]], "symbols": ["P", "P", "P", "P", "P", "P", "P", "P", "P", "P", "P", "P", "P", "P", "P", "P", "Ga", "Ga", "Ga", "Ga", "Ga", "Ga", "Ga", "Ga", "Ga", "Ga", "Ga", "Ga", "Ga", "Ga", "Ga", "Ga", "Ga", "Ga", "Ga", "Ga", "Ga", "Ga", "Ga", "Ga", "Ga", "Ga", "Ga", "Ga", "Ga", "Ga", "Ga", "Ga", "Ga", "Ga", "Ga", "Ga"], "positions_A": [[-21.906, 3.21, 21.034], [-20.211, 4.648, 20.98], [-20.32, 5.454, 18.86], [-21.907, 6.97, 18.934], [-18.554, 3.208, 20.846], [-16.944, 4.653, 20.715], [-17.066, 5.474, 18.476], [-18.723, 6.975, 18.652], [-15.333, 3.224, 20.692], [-13.723, 4.656, 20.711], [-13.602, 5.478, 18.474], [-15.336, 6.903, 18.413], [-12.113, 3.21, 20.846], [-10.455, 4.65, 20.977], [-10.35, 5.456, 18.859], [-11.946, 6.979, 18.651], [-0.012, -0.017, 16.128], [-4.361, -0.016, 16.127], [-8.76, -0.13, 16.61], [-10.971, 2.966, 16.266], [-2.186, 3.095, 16.051], [-6.546, 2.97, 16.263], [0.087, 2.217, 14.741], [-4.466, 2.216, 14.741], [-8.765, 2.219, 14.813], [-10.857, 0.655, 14.845], [-2.188, 0.86, 14.727], [-6.67, 0.659, 14.846], [-10.956, 0.0, 12.399], [-2.191, 0.0, 12.399], [-6.573, 0.0, 12.399], [-8.764, 3.074, 12.399], [-13.147, 3.074, 12.399], [-4.382, 3.074, 12.399], [-10.956, 2.293, 10.941], [-2.191, 2.293, 10.941], [-6.573, 2.293, 10.941], [-8.764, 0.78, 10.941], [-13.147, 0.78, 10.941], [-4.382, 0.78, 10.941], [-8.764, 0.0, 8.521], [-13.147, 0.0, 8.521], [-4.382, 0.0, 8.521], [-6.573, 3.074, 8.521], [-10.956, 3.074, 8.521], [-2.191, 3.074, 8.521], [-8.764, 2.293, 7.0], [-13.147, 2.293, 7.0], [-4.382, 2.293, 7.0], [-6.573, 0.78, 7.0], [-10.956, 0.78, 7.0], [-2.191, 0.78, 7.0]]}, "structure_after_dft": {"cell_A": [[0.0, 4.587, 0.0], [-13.147, 0.0, 0.0], [0.0, 0.0, 28.034]], "symbols": ["P", "P", "P", "P", "P", "P", "P", "P", "P", "P", "P", "P", "P", "P", "P", "P", "Ga", "Ga", "Ga", "Ga", "Ga", "Ga", "Ga", "Ga", "Ga", "Ga", "Ga", "Ga", "Ga", "Ga", "Ga", "Ga", "Ga", "Ga", "Ga", "Ga", "Ga", "Ga", "Ga", "Ga", "Ga", "Ga", "Ga", "Ga", "Ga", "Ga", "Ga", "Ga", "Ga", "Ga", "Ga", "Ga"], "positions_A": [[-21.913, 3.174, 20.965], [-20.217, 4.613, 20.937], [-20.299, 5.432, 18.83], [-21.913, 6.933, 18.878], [-18.54, 3.176, 20.893], [-16.931, 4.649, 20.932], [-17.029, 5.444, 18.482], [-18.68, 6.939, 18.688], [-15.34, 3.226, 21.069], [-13.75, 4.65, 20.931], [-13.651, 5.444, 18.483], [-15.34, 6.904, 18.375], [-12.14, 3.176, 20.893], [-10.462, 4.613, 20.937], [-10.382, 5.432, 18.83], [-12.0, 6.94, 18.689], [-0.044, 0.054, 16.157], [-4.339, 0.054, 16.157], [-8.764, -0.058, 16.411], [-11.029, 3.093, 16.273], [-2.191, 3.088, 16.082], [-6.5, 3.092, 16.272], [0.009, 2.298, 14.76], [-4.391, 2.298, 14.76], [-8.765, 2.228, 14.86], [-10.965, 0.805, 14.822], [-2.191, 0.836, 14.722], [-6.564, 0.805, 14.822], [-10.956, 0.0, 12.395], [-2.191, 0.0, 12.395], [-6.573, 0.0, 12.395], [-8.764, 3.074, 12.395], [-13.147, 3.074, 12.395], [-4.382, 3.074, 12.395], [-10.956, 2.293, 10.924], [-2.191, 2.293, 10.924], [-6.573, 2.293, 10.924], [-8.764, 0.78, 10.924], [-13.147, 0.78, 10.924], [-4.382, 0.78, 10.924], [-8.764, 0.0, 8.515], [-13.147, 0.0, 8.515], [-4.382, 0.0, 8.515], [-6.573, 3.074, 8.515], [-10.956, 3.074, 8.515], [-2.191, 3.074, 8.515], [-8.764, 2.293, 6.929], [-13.147, 2.293, 6.929], [-4.382, 2.293, 6.929], [-6.573, 0.78, 6.929], [-10.956, 0.78, 6.929], [-2.191, 0.78, 6.929]]}}, {"contact_thickness": "8 planes", "contact_strains": [0.0184, -0.0141], "area_A2": 60.3, "weight": 0.5, "values": {"electron_barrier_eV": 0.769, "hole_barrier_eV": 0.748, "work_function_of_slab_underside_eV": 4.919, "vacuum_level_change_on_adding_sheet_eV": -0.004, "rigid_work_of_separation_J_per_m2": 1.338, "spacing_between_outer_planes_A": 2.386}, "largest_force_eV_per_A": 0.018, "structure_from_learned_potential": {"cell_A": [[0.0, 4.587, 0.0], [-13.147, 0.0, 0.0], [0.0, 0.0, 31.828]], "symbols": ["P", "P", "P", "P", "P", "P", "P", "P", "P", "P", "P", "P", "P", "P", "P", "P", "Ga", "Ga", "Ga", "Ga", "Ga", "Ga", "Ga", "Ga", "Ga", "Ga", "Ga", "Ga", "Ga", "Ga", "Ga", "Ga", "Ga", "Ga", "Ga", "Ga", "Ga", "Ga", "Ga", "Ga", "Ga", "Ga", "Ga", "Ga", "Ga", "Ga", "Ga", "Ga", "Ga", "Ga", "Ga", "Ga", "Ga", "Ga", "Ga", "Ga", "Ga", "Ga", "Ga", "Ga", "Ga", "Ga", "Ga", "Ga"], "positions_A": [[-21.903, 3.221, 24.828], [-20.207, 4.659, 24.772], [-20.317, 5.464, 22.653], [-21.904, 6.98, 22.728], [-18.551, 3.218, 24.636], [-16.941, 4.664, 24.505], [-17.065, 5.482, 22.265], [-18.722, 6.985, 22.441], [-15.33, 3.234, 24.485], [-13.72, 4.666, 24.503], [-13.599, 5.486, 22.265], [-15.334, 6.91, 22.204], [-12.11, 3.22, 24.637], [-10.452, 4.66, 24.77], [-10.347, 5.465, 22.652], [-11.943, 6.988, 22.441], [-0.01, -0.012, 19.922], [-4.359, -0.012, 19.921], [-8.759, -0.13, 20.412], [-10.969, 2.972, 20.057], [-2.185, 3.098, 19.846], [-6.545, 2.976, 20.053], [0.087, 2.223, 18.541], [-4.459, 2.222, 18.541], [-8.761, 2.221, 18.609], [-10.854, 0.659, 18.642], [-2.185, 0.859, 18.525], [-6.667, 0.662, 18.642], [-10.956, 0.0, 16.201], [-2.191, 0.0, 16.201], [-6.573, 0.0, 16.201], [-8.764, 3.074, 16.201], [-13.147, 3.074, 16.201], [-4.382, 3.074, 16.201], [-10.956, 2.293, 14.769], [-2.191, 2.293, 14.769], [-6.573, 2.293, 14.769], [-8.764, 0.78, 14.769], [-13.147, 0.78, 14.769], [-4.382, 0.78, 14.769], [-8.764, 0.0, 12.394], [-13.147, 0.0, 12.394], [-4.382, 0.0, 12.394], [-6.573, 3.074, 12.394], [-10.956, 3.074, 12.394], [-2.191, 3.074, 12.394], [-8.764, 2.293, 10.939], [-13.147, 2.293, 10.939], [-4.382, 2.293, 10.939], [-6.573, 0.78, 10.939], [-10.956, 0.78, 10.939], [-2.191, 0.78, 10.939], [-6.573, 0.0, 8.523], [-10.956, 0.0, 8.523], [-2.191, 0.0, 8.523], [-4.382, 3.074, 8.523], [-8.764, 3.074, 8.523], [0.0, 3.074, 8.523], [-6.573, 2.293, 7.0], [-10.956, 2.293, 7.0], [-2.191, 2.293, 7.0], [-4.382, 0.78, 7.0], [-8.764, 0.78, 7.0], [0.0, 0.78, 7.0]]}, "structure_after_dft": {"cell_A": [[0.0, 4.587, 0.0], [-13.147, 0.0, 0.0], [0.0, 0.0, 31.828]], "symbols": ["P", "P", "P", "P", "P", "P", "P", "P", "P", "P", "P", "P", "P", "P", "P", "P", "Ga", "Ga", "Ga", "Ga", "Ga", "Ga", "Ga", "Ga", "Ga", "Ga", "Ga", "Ga", "Ga", "Ga", "Ga", "Ga", "Ga", "Ga", "Ga", "Ga", "Ga", "Ga", "Ga", "Ga", "Ga", "Ga", "Ga", "Ga", "Ga", "Ga", "Ga", "Ga", "Ga", "Ga", "Ga", "Ga", "Ga", "Ga", "Ga", "Ga", "Ga", "Ga", "Ga", "Ga", "Ga", "Ga", "Ga", "Ga"], "positions_A": [[-21.913, 3.085, 24.728], [-20.198, 4.503, 24.711], [-20.293, 5.329, 22.602], [-21.912, 6.822, 22.655], [-18.55, 3.022, 24.669], [-16.931, 4.431, 24.89], [-17.024, 5.406, 22.198], [-18.693, 6.859, 22.423], [-15.34, 3.01, 24.832], [-13.749, 4.431, 24.889], [-13.653, 5.406, 22.198], [-15.339, 6.868, 22.107], [-12.128, 3.022, 24.669], [-10.48, 4.503, 24.711], [-10.385, 5.329, 22.602], [-11.985, 6.859, 22.424], [-0.059, 0.065, 19.926], [-4.324, 0.065, 19.925], [-8.764, -0.085, 20.197], [-11.058, 3.084, 20.096], [-2.191, 3.1, 19.85], [-6.471, 3.083, 20.095], [0.003, 2.309, 18.556], [-4.386, 2.308, 18.556], [-8.764, 2.224, 18.686], [-10.978, 0.801, 18.636], [-2.191, 0.851, 18.508], [-6.552, 0.8, 18.636], [-10.956, 0.0, 16.214], [-2.191, 0.0, 16.214], [-6.573, 0.0, 16.214], [-8.764, 3.074, 16.214], [-13.147, 3.074, 16.214], [-4.382, 3.074, 16.214], [-10.956, 2.293, 14.783], [-2.191, 2.293, 14.783], [-6.573, 2.293, 14.783], [-8.764, 0.78, 14.783], [-13.147, 0.78, 14.783], [-4.382, 0.78, 14.783], [-8.764, 0.0, 12.404], [-13.147, 0.0, 12.404], [-4.382, 0.0, 12.404], [-6.573, 3.074, 12.404], [-10.956, 3.074, 12.404], [-2.191, 3.074, 12.404], [-8.764, 2.293, 10.927], [-13.147, 2.293, 10.927], [-4.382, 2.293, 10.927], [-6.573, 0.78, 10.927], [-10.956, 0.78, 10.927], [-2.191, 0.78, 10.927], [-6.573, 0.0, 8.522], [-10.956, 0.0, 8.522], [-2.191, 0.0, 8.522], [-4.382, 3.074, 8.522], [-8.764, 3.074, 8.522], [0.0, 3.074, 8.522], [-6.573, 2.293, 6.92], [-10.956, 2.293, 6.92], [-2.191, 2.293, 6.92], [-4.382, 0.78, 6.92], [-8.764, 0.78, 6.92], [0.0, 0.78, 6.92]]}}], "notes_on_the_results": {"notes": ["in the first cell, the atoms of the sheet's lowest plane differ in height by 0.5 Å, so the barriers are means over unlike places", "in the second cell, the atoms of the sheet's lowest plane differ in height by 0.5 Å, so the barriers are means over unlike places", "a bond in the sheet has changed by over 10%, so the barriers only say where the free sheet's edges would lie"]}, "run_times": ["starting structure from the learned potential PET-MAD, 2 runs (52 to 64 atoms): 36 to 49 s each on 16 vCPUs (AMD EPYC).", "r²SCAN+rVV10 relaxation in our DFT code, 2 runs (52 to 64 atoms): 445 to 524 s each on 16 vCPUs (AMD EPYC, Intel Xeon).", "r²SCAN+rVV10 single point in our DFT code, 2 runs (52 to 64 atoms): 62 to 139 s each on 16 vCPUs (AMD EPYC).", "r²SCAN+rVV10 single points on the whole and its two parts in our DFT code, 2 runs (52 to 64 atoms): 128 to 139 s each on 16 vCPUs (AMD EPYC, Intel Xeon)."]}